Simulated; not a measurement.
{"material": "amorphous TaYO₄ on Si", "family": "amorphous insulators on silicon, germanium and other cubic channels", "design": {"channel": "Si", "host": "Y", "guest": "Ta", "share": 0.5, "nitrogen": 0}, "what": "one cell of amorphous TaYO₄", "formula": "Ta16Y16O64", "method": "Quenched from the melt with the learned potential PET-MAD, which also gave the vibrations, and relaxed with its cell in r²SCAN (our DFT code). The gap with vibrations is from one snapshot, so its difference from the gap at rest is noisy. A gap is at Γ. It passes over one filled level for every 20 anions, and up to as many empty ones that are spread over fewer than ten atoms. The optical permittivity is from r²SCAN in VASP.", "check_against_measurements": {"summary": "This method failed its check, against internal photoemission from one group on 12 channels and photoemission from seven groups on silicon. Between channels, a change in the insulator's conduction edge over the channel's valence edge was 0.68 eV off (root mean square), where 0.5 was allowed and predicting no change gives 0.70. A change of insulator was 0.69 eV off for electrons, against 0.64, and 0.87 for holes, against 0.92. Without silica, both were about twice as far off as predicting no change. Against internal photoemission, the conduction edges of insulators other than silica lay 0.5 eV too low on silicon, on average, and 0.5 eV too high on germanium. Barriers for holes were 0.7 eV too high on average, and Al₂O₃'s and HfO₂'s on silicon 0.9 to 2.3 eV too high. Nine of the alloy channels weren't compared, SiGe among them. The channel's gap, which the barrier for electrons subtracts, is unchecked, as are the density, the permittivity and the bonds.", "properties": {}}, "caveats": ["By our own rule, a cell is partly crystallised if its cations' strongest Bragg peak is over half a perfect crystal's. Glassy ones have 0.15 to 0.4 of it, and some lie between.", "The hybrid's gaps of these glasses can miss those of real films by about 2 eV either way. Silica's is 9.9 eV against a measured 8.9 (Afanas'ev and Stesmans, 2000)."], "quench_ps": 14.1, "partly_crystallised": false, "density_g_cm3": 6.734, "optical_permittivity_zz": 4.114, "gap_ev": {"r2scan": 4.169, "hse06": 5.121, "dielectric_dependent_pbe0": 5.827, "dielectric_dependent_pbe0_with_vibrations": 5.841}, "cations": {"Ta": {"anions_around": 6.062, "median_bond_angstrom": 1.99}, "Y": {"anions_around": 7.5, "median_bond_angstrom": 2.323}}, "largest_force_left_ev_angstrom": 0.025, "structure_from_learned_potential": {"lattice_angstrom": [[11.042, 0.0, 0.0], [0.0, 11.042, 0.0], [0.0, 0.0, 11.042]], "sites_fractional": [["Y", 0.2409, 0.2411, 0.7705], ["Ta", 0.2692, 0.0311, 0.3205], ["O", 0.6231, 0.5246, 0.8533], ["Ta", 0.0508, 0.3384, 0.5425], ["O", 0.7498, 0.6504, 0.6425], ["O", 0.1095, 0.4649, 0.6275], ["O", 0.4135, 0.3208, 0.2765], ["Ta", 0.7671, 0.1652, 0.5938], ["O", 0.173, 0.4207, 0.8618], ["Y", 0.9589, 0.521, 0.2866], ["O", 0.9365, 0.9294, 0.1545], ["O", 0.04, 0.2244, 0.7304], ["Ta", 0.7712, 0.256, 0.2808], ["O", 0.552, 0.5209, 0.626], ["O", 0.4627, 0.7472, 0.6026], ["O", 0.4293, 0.0795, 0.1981], ["O", 0.8734, 0.3168, 0.5616], ["O", 0.9073, 0.3176, 0.9227], ["O", 0.4282, 0.2641, 0.701], ["O", 0.9714, 0.5359, 0.8542], ["Ta", 0.5977, 0.5703, 0.03], ["O", 0.6286, 0.0621, 0.6172], ["Y", 0.5244, 0.1098, 0.7997], ["O", 0.7961, 0.4166, 0.3322], ["Y", 0.8117, 0.6621, 0.8376], ["O", 0.9738, 0.7184, 0.7089], ["Y", 0.8951, 0.9261, 0.3592], ["O", 0.3523, 0.131, 0.9267], ["O", 0.9816, 0.5498, 0.092], ["O", 0.1761, 0.368, 0.0689], ["Ta", 0.0039, 0.7637, 0.1253], ["Y", 0.0956, 0.0259, 0.5866], ["Y", 0.7298, 0.468, 0.5247], ["Y", 0.4768, 0.261, 0.48], ["O", 0.9179, 0.7636, 0.9791], ["O", 0.6034, 0.0349, 0.9676], ["O", 0.7351, 0.846, 0.8142], ["Y", 0.1394, 0.6126, 0.7649], ["O", 0.3646, 0.5084, 0.7401], ["O", 0.2502, 0.0283, 0.7239], ["O", 0.1934, 0.6236, 0.9702], ["Ta", 0.5299, 0.4083, 0.7631], ["Ta", 0.2964, 0.4892, 0.991], ["Y", 0.2219, 0.9671, 0.9194], ["O", 0.8963, 0.2962, 0.1512], ["O", 0.7184, 0.4381, 0.0457], ["O", 0.689, 0.7033, 0.0133], ["Ta", 0.8946, 0.7196, 0.5604], ["O", 0.5538, 0.5595, 0.1967], ["O", 0.0055, 0.9816, 0.7788], ["O", 0.6452, 0.3224, 0.6493], ["O", 0.7788, 0.8379, 0.5], ["O", 0.3588, 0.4287, 0.4912], ["Y", 0.2973, 0.7316, 0.1247], ["Y", 0.3427, 0.2374, 0.1042], ["O", 0.8696, 0.1189, 0.3], ["O", 0.4183, 0.3779, 0.9336], ["O", 0.5719, 0.4441, 0.4053], ["O", 0.3913, 0.8785, 0.0244], ["O", 0.4701, 0.9275, 0.7453], ["O", 0.1035, 0.012, 0.3683], ["Ta", 0.3906, 0.574, 0.578], ["Y", 0.0081, 0.123, 0.1476], ["Y", 0.6377, 0.8488, 0.6484], ["Y", 0.2016, 0.7513, 0.4123], ["O", 0.8896, 0.0638, 0.5387], ["O", 0.6652, 0.2222, 0.1488], ["O", 0.6811, 0.2151, 0.4289], ["O", 0.257, 0.9086, 0.5238], ["O", 0.8455, 0.1067, 0.9928], ["O", 0.6267, 0.2786, 0.8831], ["O", 0.1299, 0.682, 0.2376], ["O", 0.2047, 0.1287, 0.1906], ["O", 0.3229, 0.5168, 0.1631], ["O", 0.02, 0.82, 0.4847], ["Ta", 0.439, 0.4873, 0.3077], ["Ta", 0.9575, 0.1264, 0.8417], ["Ta", 0.5107, 0.9743, 0.0946], ["O", 0.9097, 0.5742, 0.4776], ["O", 0.3649, 0.1091, 0.4314], ["O", 0.1458, 0.8534, 0.069], ["O", 0.8002, 0.1515, 0.7611], ["O", 0.0921, 0.1278, 0.9581], ["O", 0.6386, 0.8979, 0.1649], ["O", 0.0624, 0.3843, 0.3829], ["Ta", 0.75, 0.2759, 0.0016], ["Ta", 0.333, 0.8569, 0.6704], ["O", 0.2419, 0.7992, 0.8], ["Ta", 0.0262, 0.4335, 0.9759], ["O", 0.1684, 0.2148, 0.5532], ["Y", 0.7726, 0.9079, 0.0034], ["O", 0.4334, 0.6156, 0.9907], ["O", 0.3704, 0.63, 0.3914], ["O", 0.9017, 0.7293, 0.2617], ["O", 0.2457, 0.6774, 0.599], ["O", 0.3111, 0.8689, 0.2814]]}, "structure_after_r2scan": {"lattice_angstrom": [[11.042, 0.41, -0.282], [0.41, 10.496, -0.316], [-0.282, -0.316, 11.397]], "sites_fractional": [["Y", 0.2974, 0.244, 0.8267], ["Ta", 0.2702, 0.0427, 0.3351], ["O", 0.6253, 0.526, 0.8661], ["Ta", 0.0028, 0.3803, 0.492], ["O", 0.7668, 0.6301, 0.6351], ["O", 0.0378, 0.5327, 0.5813], ["O", 0.5091, 0.3245, 0.2488], ["Ta", 0.7772, 0.1521, 0.5775], ["O", 0.2039, 0.4614, 0.8354], ["Y", 0.873, 0.5017, 0.2339], ["O", 0.9465, 0.9272, 0.1701], ["O", 0.0774, 0.2571, 0.8278], ["Ta", 0.6952, 0.2418, 0.2751], ["O", 0.5527, 0.5521, 0.6649], ["O", 0.426, 0.7526, 0.5798], ["O", 0.4162, 0.0853, 0.2377], ["O", 0.8577, 0.3111, 0.5347], ["O", 0.8998, 0.321, 0.9473], ["O", 0.4752, 0.2083, 0.7386], ["O", 0.9777, 0.5384, 0.8293], ["Ta", 0.6003, 0.599, 0.0201], ["O", 0.6448, 0.0492, 0.5908], ["Y", 0.6341, 0.0614, 0.7968], ["O", 0.6971, 0.4237, 0.3174], ["Y", 0.8187, 0.6887, 0.8236], ["O", 0.9664, 0.7457, 0.6943], ["Y", 0.873, 0.8997, 0.3494], ["O", 0.3555, 0.1268, 0.9974], ["O", 0.9893, 0.5173, 0.0757], ["O", 0.2038, 0.3583, 0.0178], ["Ta", 0.0268, 0.749, 0.1177], ["Y", 0.0961, 0.0581, 0.5934], ["Y", 0.6975, 0.4674, 0.5234], ["Y", 0.4832, 0.2167, 0.5426], ["O", 0.9314, 0.7754, 0.9731], ["O", 0.594, 0.9942, 0.9648], ["O", 0.7241, 0.8624, 0.7726], ["Y", 0.1349, 0.631, 0.7381], ["O", 0.3926, 0.409, 0.6552], ["O", 0.2646, 0.0506, 0.7425], ["O", 0.177, 0.6366, 0.0048], ["Ta", 0.5404, 0.3955, 0.7646], ["Ta", 0.3046, 0.5082, 0.9831], ["Y", 0.2209, 0.9629, 0.9543], ["O", 0.8401, 0.2859, 0.1751], ["O", 0.7079, 0.4564, 0.0727], ["O", 0.696, 0.7269, 0.9977], ["Ta", 0.9035, 0.6871, 0.5439], ["O", 0.5493, 0.6183, 0.1891], ["O", 0.0445, 0.0014, 0.7853], ["O", 0.6514, 0.3152, 0.6491], ["O", 0.7755, 0.8059, 0.4818], ["O", 0.4856, 0.4057, 0.4592], ["Y", 0.3187, 0.7307, 0.1632], ["Y", 0.3325, 0.2672, 0.1525], ["O", 0.8191, 0.1054, 0.2995], ["O", 0.4267, 0.3944, 0.8997], ["O", 0.57, 0.6105, 0.4401], ["O", 0.3957, 0.8796, 0.0628], ["O", 0.4918, 0.9336, 0.72], ["O", 0.1033, 0.0241, 0.371], ["Ta", 0.4165, 0.5602, 0.5505], ["Y", 0.0018, 0.1339, 0.2107], ["Y", 0.6246, 0.8051, 0.605], ["Y", 0.2025, 0.7373, 0.4229], ["O", 0.9014, 0.0394, 0.5236], ["O", 0.6397, 0.1864, 0.1148], ["O", 0.6556, 0.2102, 0.4339], ["O", 0.2152, 0.8913, 0.5626], ["O", 0.8184, 0.0986, 0.963], ["O", 0.6454, 0.2802, 0.8816], ["O", 0.1423, 0.6848, 0.2396], ["O", 0.1951, 0.1725, 0.2327], ["O", 0.3553, 0.4885, 0.1485], ["O", 0.0079, 0.7725, 0.4498], ["Ta", 0.5026, 0.5037, 0.3027], ["Ta", 0.9691, 0.1333, 0.871], ["Ta", 0.5032, 0.0033, 0.1001], ["O", 0.8678, 0.5392, 0.434], ["O", 0.331, 0.1084, 0.4766], ["O", 0.1596, 0.863, 0.0957], ["O", 0.8303, 0.1485, 0.7376], ["O", 0.0597, 0.0996, 0.0135], ["O", 0.637, 0.9295, 0.1839], ["O", 0.0144, 0.3583, 0.33], ["Ta", 0.7479, 0.2751, 0.015], ["Ta", 0.3354, 0.882, 0.6895], ["O", 0.2662, 0.7966, 0.8064], ["Ta", 0.0429, 0.4259, 0.9372], ["O", 0.1101, 0.2586, 0.5567], ["Y", 0.7767, 0.9127, 0.0463], ["O", 0.4263, 0.6344, 0.9858], ["O", 0.3551, 0.5877, 0.3678], ["O", 0.8907, 0.7134, 0.216], ["O", 0.2509, 0.611, 0.5799], ["O", 0.3155, 0.865, 0.3204]]}, "run_times": ["r²SCAN and HSE06 on the channel's crystal in our DFT code (8 atoms): 26 s on 16 vCPUs (Intel Xeon).", "melt, quench and vibrations of the glass with PET-MAD, 6 runs (96 atoms): 1,339 to 1,531 s each on 4 vCPUs (AMD EPYC).", "r²SCAN relaxation of the glass in our DFT code, 6 runs (96 atoms): 94 to 526 s each on 16 vCPUs (AMD EPYC, Intel Xeon).", "levels of the glass in our DFT code, once with HSE06 and twice with dielectric-dependent PBE0, 6 runs (96 atoms): 187 to 313 s each on 16 vCPUs (AMD EPYC, Intel Xeon).", "melt and quench of the insulator on the channel with PET-MAD, 10 runs (212 atoms): 615 to 3,014 s each on 16 vCPUs (AMD EPYC, Intel Xeon).", "r²SCAN relaxation of the stack in our DFT code, 10 runs (212 atoms): 126 to 382 s each on 16 vCPUs (AMD EPYC, Intel Xeon)."]}